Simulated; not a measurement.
{"formula": "BiSbTe3", "space_group": "P2/m", "property": "a dopant's or impurity's charge states, levels and formation energy", "of": {"defect": "P on Bi's site"}, "series": ["Guests on Bi's site in BiSbTe3 (P2/m)", "P on Bi's site in different crystals"], "results": {"r²SCAN+rVV10": {"method": {"name": "r²SCAN+rVV10 supercell at one k-point, searched from several starting structures in PBEsol, corrected for its size, and set against HSE06's band edges, with the energies of the states that are stable or nearly so from a larger supercell of 100 atoms at four k-points", "program": "VASP 6.6.1 for the supercells and the alignment of the band edges, and our DFT code for the host's permittivities, gap in HSE06 and competing phases, with our own scripts for the search, the relaxations and the size correction", "known_error": "As it's run here, against 16 measured levels of s and p elements on a site (12 in Si or Ge), this method was 0.09 eV off on average, or 7% of the gap (34% at worst), where guessing mid-gap is 31% off. That passed our mark. It gave no value for 2 more. For impurities of all sorts it missed our pass mark in Ge, since it lacked over a fifth of the levels and it often mistook the change from one guest to another: 29 levels were 24% of the gap off on average, and mostly too high. The tests of the method as it's run here weren't blind: the calculation, and our rules for which values count, were refined after results on those cases had been seen, though nothing was fitted to them. Formation energies were checked only for 8 interstitial 3d metals in Si, and were 0.43 eV (16%) from measured ones on average, and mostly too low.", "formation_energies": "They are VASP's, all lowered by 0.01 eV, which is our DFT code's difference from it on single points at a charge of 0, each with its own elements. That is because VASP's PAW files here are lighter."}, "values": {"host_band_gap_in_HSE06_eV": 0.6, "stable_charges": [0], "transition_levels": [], "formation_energy_with_fermi_level_at_valence_band_top_eV": {"0": 0.61}, "formation_energy_with_fermi_level_in_mid_gap_eV": 0.61, "growth_for_these_energies": {"favours_the_defect": "most", "chemical_potentials_from_elements_at_0_K_eV": {"P": 0.0, "Bi": -0.67}, "in_equilibrium_with": ["elemental P", "elemental Te", "solid Bi₂Te₃ from the Materials Project"]}}, "bader_charges": {"method": "Bader's partition of r²SCAN+rVV10's density in our DFT code, on VASP's structures and spins, in units of e. They are usually much smaller than formal charges.", "by_the_cell's_charge": {"0": {"guest": -0.02, "atom_that_it_replaces": 0.77, "nearest_neighbours": [{"element": "Te", "count": 4, "mean_charge": -0.27, "in_the_perfect_crystal": -0.45}]}}}, "second_code": {"method": "Our DFT code repeated the stable states in r²SCAN+rVV10 as single points on VASP's structures and spins, with its own PAW files and its own energies of the elements. It then searched each for a lower electronic state, with the spin free and the atoms held. The structures, the band edges, any change in a larger supercell and any hydrogen-like estimate are taken from the first calculation, so those aren't checked.", "formation_energy_from_the_elements_in_mid_gap": {"VASP_eV": 1.29, "dft_eV": 1.28, "difference_as_percent": -0.5}, "search_by_charge": {"0": "It found no state more than 0.05 eV lower."}}}, "HSE06": {"method": {"name": "HSE06 supercell at one k-point, with the atoms relaxed from where r²SCAN+rVV10 left them after a search in PBEsol, and also from where the other hybrid did, and corrected for its size, with r²SCAN+rVV10's changes of energy in a larger supercell of 100 atoms at four k-points", "program": "Our DFT code, after the semilocal runs in VASP 6.6.1, with our own scripts for the search, the relaxations and the size correction", "known_error": "As it's run here, against 18 measured levels of s and p elements on a site (13 in Si or Ge), this method was 0.08 eV off on average, or 9% of the gap (36% at worst), and mostly too high, where guessing mid-gap is 32% off. That passed our mark. For impurities of all sorts it missed our pass mark in Ge, since it lacked over a fifth of the levels and it often mistook the change from one guest to another: 30 levels were 24% of the gap off on average, and mostly too high. The tests of the method as it's run here weren't blind: the calculation, and our rules for which values count, were refined after results on those cases had been seen, though nothing was fitted to them."}, "values": {"host_band_gap_eV": 0.63, "stable_charges": [0], "transition_levels": []}}, "DD-RSH-CAM": {"method": {"name": "DD-RSH-CAM supercell at one k-point, with the atoms relaxed from where r²SCAN+rVV10 left them after a search in PBEsol, and also from where the other hybrid did, and corrected for its size, with r²SCAN+rVV10's changes of energy in a larger supercell of 100 atoms at four k-points", "program": "Our DFT code, after the semilocal runs in VASP 6.6.1, with our own scripts for the search, the relaxations and the size correction", "known_error": "As it's run here, against 16 measured levels of s and p elements on a site (13 in Si or Ge), this method was 0.10 eV off on average, or 10% of the gap (42% at worst), and mostly too high, where guessing mid-gap is 31% off. That passed our mark. It gave no value for 2 more. For impurities of all sorts it missed our pass mark in Ge, since it lacked over a fifth of the levels and it often mistook the change from one guest to another: 30 levels were 23% of the gap off on average, and mostly too high. The tests of the method as it's run here weren't blind: the calculation, and our rules for which values count, were refined after results on those cases had been seen, though nothing was fitted to them."}, "values": {"host_band_gap_eV": 0.47, "stable_charges": [0], "transition_levels": []}}}, "agreement": "The functionals r²SCAN+rVV10, HSE06 and DD-RSH-CAM agree that this defect stays neutral, with no donor or acceptor level. These results aren't independent: the hybrids start from r²SCAN+rVV10's structures and spins, or from each other's, and try no other charge, and r²SCAN+rVV10 takes HSE06's band edges.", "formation_energy_from_the_elements_in_mid_gap": {"about": "The guest comes from its element at 0 K, and any atom that it replaces returns to its own, so no compound limits their chemical potentials. The Fermi level is in the middle of HSE06's gap, and each method has its own lowest charge there. The elements have r²SCAN's structures and magnetic orders in each method, but for weak moments and moves worth under 0.05 eV, and any change that r²SCAN found in a larger supercell is added in each. Unless it's noted otherwise, the r²SCAN and rev-vdW-DF2 values are VASP's, shifted by our DFT code's difference from it on single points in r²SCAN. The HSE06 value comes from the same code and supercells as its levels, with no dispersion forces. The rev-vdW-DF2 value comes from single points in VASP on r²SCAN's structures and spins, at each charge within 0.5 eV of the lowest in r²SCAN. HSE06's and rev-vdW-DF2's formation energies haven't been checked against measurements.", "r²SCAN+rVV10": {"program": "VASP, shifted towards our DFT code", "charge": 0, "energy_eV": 1.28}, "HSE06": {"program": "our DFT code", "charge": 0, "energy_eV": 1.18, "by_charge_with_fermi_level_at_valence_band_top_eV": {"0": 1.18}}, "rev-vdW-DF2": {"program": "VASP, shifted towards our DFT code", "charge": 0, "energy_eV": 1.05}, "agreement": {"on_the_sign": "they agree", "spread_eV": 0.23, "spread_as_percent_of_the_mean_size": 20}}, "explaining_quantities": {"about": "These are for the first supercell, and the charges that came out stable, except those whose energy is only an estimate. Each functional relaxes from the last one's structure, and stops once it's predicted to gain under 8 meV more (16 in r²SCAN, after its first step), so distances may be a few hundredths of an Å off its own minimum, or still the last one's. One k-point can split bonds that should be equal, by as much as 6% for a soft centre in a narrow gap, and so a splitting of that size doesn't show a real distortion. A guest's move off its site may be false too. Orbitals are Kohn–Sham ones at the supercell's one k-point, which misses the band edges, and count from that functional's own valence-band top with no correction for the cell's charge, so they aren't transition levels. The nearest atoms needn't all be bonded.", "host_band_edges_on_r²SCAN+rVV10's_structure_with_the_mean_potentials_aligned": {"r²SCAN+rVV10": {"valence_band_top_eV": 0.0, "conduction_band_bottom_eV": 0.44}, "HSE06": {"valence_band_top_eV": -0.16, "conduction_band_bottom_eV": 0.44}}, "host_static_permittivity_in_r²SCAN_principal_values": [27.1, 157.0, 159.9], "r²SCAN+rVV10": {"moments_and_shares": "within VASP's atomic spheres", "nearest_atoms_of_the_replaced_atom_Å": {"Te": [3.05, 3.06, 3.09, 3.22, 3.22, 3.24]}, "by_charge": {"0": {"nearest_atoms_Å": {"Te": [2.63, 2.65, 2.66, 3.2, 3.23, 3.24]}, "guest_off_its_site_Å": 0.11, "largest_move_of_a_host_atom_Å": 0.37, "the_cell's_moment_μB": 0, "highest_filled_orbital": {"eV": -0.25, "percent_on_the_guest": 1}, "lowest_empty_orbital": {"eV": 0.56, "percent_on_the_guest": 4}}}}, "HSE06": {"moments_and_shares": "Hirshfeld's and Voronoi's, in our DFT code", "nearest_atoms_of_the_replaced_atom_Å": {"Te": [3.04, 3.06, 3.08, 3.21, 3.21, 3.23]}, "by_charge": {"0": {"nearest_atoms_Å": {"Te": [2.55, 2.55, 2.57, 3.39, 3.43, 3.46]}, "guest_off_its_site_Å": 0.35, "largest_move_of_a_host_atom_Å": 0.36, "the_cell's_moment_μB": 0, "highest_filled_orbital": {"eV": -0.22, "percent_on_the_guest": 2}, "lowest_empty_orbital": {"eV": 0.87, "percent_on_the_guest": 3}}}}, "DD-RSH-CAM": {"moments_and_shares": "Hirshfeld's and Voronoi's, in our DFT code", "nearest_atoms_of_the_replaced_atom_Å": {"Te": [3.05, 3.06, 3.09, 3.22, 3.22, 3.24]}, "by_charge": {"0": {"nearest_atoms_Å": {"Te": [2.58, 2.59, 2.62, 3.23, 3.27, 3.29]}, "guest_off_its_site_Å": 0.15, "largest_move_of_a_host_atom_Å": 0.4, "the_cell's_moment_μB": 0, "highest_filled_orbital": {"eV": -0.26, "percent_on_the_guest": 2}, "lowest_empty_orbital": {"eV": 0.66, "percent_on_the_guest": 3}}}}}, "structure": {"host": {"relaxed_in": "r²SCAN+rVV10", "relaxed_by": "our DFT code", "cell": {"a": 7.526, "b": 4.339, "c": 10.692, "beta": 103.61}, "sites": [["Bi", "2m", 0.3967, 0, 0.1951], ["Sb", "2n", 0.1013, 0.5, 0.8084], ["Te", "1a", 0, 0, 0], ["Te", "1e", 0.5, 0.5, 0], ["Te", "2m", 0.2064, 0, 0.646], ["Te", "2n", 0.2771, 0.5, 0.3604]], "starting_structure": "an ordered model of a disordered alloy, made by putting other elements into a structure from the Materials Project or the Crystallography Open Database and relaxing it with the learned potential PET-OMat"}, "defect_in_r²SCAN+rVV10": {"supercell_vectors_Å": [[-7.526, 8.678, 0.004], [5.016, 4.339, 10.388], [2.51, 8.678, -10.393]], "the_16_nearest_atoms_from_the_guest_by_charge_Å": {"0": [["Te", -1.13, 1.88, 1.44], ["Te", -1.14, -1.91, 1.43], ["Te", 2.28, -0.03, 1.38], ["Te", 1.21, 2.09, -2.1], ["Te", -2.43, -0.03, -2.13], ["Te", 1.2, -2.12, -2.14], ["Sb", -3.74, 2.09, -0.23], ["Sb", 3.69, 2.18, -0.23], ["Bi", 0.05, -4.3, -0.16], ["Sb", -3.75, -2.13, -0.23], ["Bi", 0.02, 4.31, -0.16], ["Sb", 3.71, -2.22, -0.23], ["Sb", -1.28, -2.21, -4.16], ["Bi", 2.52, -0.02, -4.19], ["Sb", -1.31, 2.13, -4.2], ["Te", 1.28, 2.15, 4.5]]}}}, "notes": {"on all the methods": ["Charges from +2 to −2 were calculated, in a supercell of 50 atoms whose images lie 11.5 Å apart. There, at one mean-value k-point, away from Γ, VASP relaxed 37 defect structures with PBEsol, and then, with r²SCAN+rVV10, the best at each charge that the defect held. A relaxation stops, often at its first step in the second functional, once it is predicted to gain under 4 meV more in the first or 8 meV in the second (16 after its first step), and that gain is counted. One that runs out of steps may have up to 50 meV left. The size correction (after Kumagai and Oba) uses a static permittivity of 27 to 160 by axis. Across a direct gap of only 0.47 eV that permittivity may be too large, and so the correction too small. It may also be unconverged. Of the structures in PBEsol, 4 began from random distortions, at a charge of 0. Where PBEsol left other forms near the best there, the lowest few were relaxed in r²SCAN+rVV10 too. That stage found no clearly lower state that is counted.", "An electron that might trap itself beside it wasn't sought.", "Only the nearest neighbours are listed, so longer bonds may be left out.", "Every value leaves out spin–orbit coupling, which in r²SCAN+rVV10 narrows the host's gap by 0.35 eV (78%).", "The host was relaxed with its symmetry kept. On a coarser k-mesh that both codes took, VASP's gap with the supercell's PAW files differs from our DFT code's in HSE06 by −0.069 eV (−11.4%), and in DD-RSH-CAM by −0.055 eV (−11.9%). The conduction-band bottom is set by our DFT code's gap, so depths below it from VASP's cells would change by as much against VASP's own.", "DD-RSH-CAM's share of exact exchange comes from the electronic permittivity in r²SCAN, and wasn't made self-consistent. Fitted to the screening in the random-phase approximation on r²SCAN's bands, its inverse range is 1.17 Å⁻¹.", "Spin–orbit coupling closes the host's gap in r²SCAN, or nearly does, and may invert its bands, so that gap's change may understate how far the edges move.", "The search can still miss a lower structure. In 91 settled defects of a random sample, twelve further random starting structures at each charge that they held lowered the least energy at some Fermi level by over 0.1 eV in 11, in r²SCAN's first supercell. The median of those falls was 0.4 eV (17% of the gap), and the largest 1.9 eV. Counting unstable charges too, 27 of 424 states fell by over 0.1 eV. This record's values include no such further random structures.", "To scale any error here, 0.1 eV is 17% of this crystal's gap in HSE06. The tests and other runs of ours that the methods' notes cite mostly used earlier builds of the programs."], "on r²SCAN+rVV10": ["Aligned by the mean electrostatic potential, HSE06's valence-band top lies 0.16 eV below r²SCAN+rVV10's, and its conduction-band bottom 0.01 eV above r²SCAN+rVV10's, whose gap is 0.44 eV with the supercell's settings. Unless it is said below, a deep level stays put while those edges move, so its depth changes by that edge's shift.", "With r²SCAN+rVV10, VASP also relaxed the states that are stable or nearly so in a larger supercell, of 100 atoms whose images lie 15.1 Å apart, and corrected them likewise. That changed their energies by −0.02 eV at 0. In that cell they and the perfect crystal were last relaxed with four k-points in place of one, which by itself changed their energies by up to 0.02 eV. The results include those changes, while the structures are the first cell's. Any other charge takes the change of the nearest one that was repeated. Counting from the valence-band top, the first cell alone gave no level in the gap.", "The defect is neutral at every Fermi level, with no level in the gap.", "At a charge of 0, it has 6 Te at 2.63 to 3.24 Å, where Bi had 6 Te at 3.06 to 3.23 Å.", "These energies put the crystal 2 meV per atom above its competing phases of other formulas, which is within the functional's error, so it is taken as level with them, which narrows the chemical potentials' range or fixes them.", "The chemical potentials rest on energies at 0 K in r²SCAN+rVV10, by our DFT code, of the elements, the host and any competing phases, each relaxed within its symmetry and searched for lower magnetic states in small cells. Those phases were picked from lists of known and predicted crystals by earlier calculations and learned potentials' estimates, so one may have been missed. Unmeasured cells that seem to be only the host with a little of the guest weren't counted."], "on HSE06": ["Our DFT code then relaxed the perfect cell and two of the defect's structures in HSE06, on the same lattice but without dispersion forces. The perfect cell's atoms moved by up to 0.05 Å, which gained 0.05 eV, and the defect's structures were given the same moves beforehand. The valence-band top and the gap of 0.63 eV are HSE06's by our DFT code for the crystal's own cell, whose atoms were relaxed likewise, but on a k-mesh and with its symmetry kept. That widened the gap by 0.03 eV.", "At each structure's end our DFT code searched for a lower electronic state, with the net spin free. The atoms were held in that search, so it can miss a state that is lower only once they have moved. For the states that count it found none more than 0.03 eV lower.", "At a charge of 0 the defect was also relaxed from the structure and spin that it has in DD-RSH-CAM, which gave no clearly lower state that it holds tightly.", "With r²SCAN+rVV10, VASP also relaxed the states that are stable or nearly so in a larger supercell, of 100 atoms whose images lie 15.1 Å apart, and corrected them likewise. That changed their energies by −0.02 eV at 0. In that cell they and the perfect crystal were last relaxed with four k-points in place of one, which by itself changed their energies by up to 0.02 eV. HSE06 wasn't run in that cell, and its energies at those charges are given the same changes. Any other charge takes the change of the nearest one that was repeated.", "The defect is neutral at every Fermi level, with no level found in the gap. No positive state was found to be stable in the gap. No negative state was found to be stable in the gap.", "Counting from the valence-band top, the study from r²SCAN+rVV10's energies, in HSE06's gap of 0.60 eV on r²SCAN's structure, has no level in the gap.", "At a charge of 0, it has 4 Te at 2.55 to 3.39 Å, where Bi had 6 Te at 3.06 to 3.22 Å (of which 2 Te are now 3.43 to 3.46 Å away), and lies 0.3 Å off the site.", "The defect's own relaxation in HSE06 gained 0.10 eV at 0."], "on DD-RSH-CAM": ["Our DFT code then relaxed the perfect cell and two of the defect's structures in DD-RSH-CAM, on the same lattice but without dispersion forces. The perfect cell's atoms moved by up to 0.02 Å, which gained 0.00 eV, and the defect's structures were given the same moves beforehand. The valence-band top and the gap of 0.47 eV are DD-RSH-CAM's by our DFT code for the crystal's own cell, whose atoms were relaxed likewise, but on a k-mesh and with its symmetry kept. That widened the gap by 0.01 eV. DD-RSH-CAM's share of exact exchange falls from 100% at short range to 3% at long range, which is the inverse of the crystal's electronic permittivity, and is half way between at 0.4 Å.", "At each structure's end our DFT code searched for a lower electronic state, with the net spin free. The atoms were held in that search, so it can miss a state that is lower only once they have moved. For the states that count it found none more than 0.03 eV lower.", "At a charge of 0 the defect was also relaxed from the structure and spin that it has in HSE06, which gave no clearly lower state that it holds tightly.", "With r²SCAN+rVV10, VASP also relaxed the states that are stable or nearly so in a larger supercell, of 100 atoms whose images lie 15.1 Å apart, and corrected them likewise. That changed their energies by −0.02 eV at 0. In that cell they and the perfect crystal were last relaxed with four k-points in place of one, which by itself changed their energies by up to 0.02 eV. DD-RSH-CAM wasn't run in that cell, and its energies at those charges are given the same changes. Any other charge takes the change of the nearest one that was repeated.", "The defect is neutral at every Fermi level, with no level found in the gap. No positive state was found to be stable in the gap. No negative state was found to be stable in the gap.", "Counting from the valence-band top, the study from r²SCAN+rVV10's energies, in HSE06's gap of 0.6 eV, has no level in the gap.", "At a charge of 0, it has 6 Te at 2.58 to 3.29 Å, where Bi had 6 Te at 3.06 to 3.23 Å.", "The defect's own relaxation in DD-RSH-CAM gained 0.04 eV at 0."]}, "run_times": ["HSE06 single point, with a search for lower states, in our DFT code (50 atoms): 13 s on one H100.", "HSE06 relaxation, with a search for lower states, in our DFT code, 3 runs (50 atoms): 161 to 895 s each on 8 vCPUs (AMD EPYC, Intel Xeon).", "HSE06 band edges of the host in our DFT code (10 atoms): 12 s on 16 vCPUs (AMD EPYC).", "HSE06 relaxation of the host's own cell in our DFT code (10 atoms): 47 s on 8 vCPUs (AMD EPYC).", "HSE06 band edges of the host in our DFT code (10 atoms): 24 s on 8 vCPUs (AMD EPYC).", "DD-RSH-CAM single point, with a search for lower states, in our DFT code (50 atoms): 219 s on 8 vCPUs (AMD EPYC).", "DD-RSH-CAM relaxation, with a search for lower states, in our DFT code, 3 runs (50 atoms): 155 to 713 s each on 8 vCPUs (AMD EPYC, Intel Xeon).", "DD-RSH-CAM band edges of the host in our DFT code (10 atoms): 14 s on 16 vCPUs (AMD EPYC).", "DD-RSH-CAM relaxation of the host's own cell in our DFT code (10 atoms): 58 s on 8 vCPUs (AMD EPYC).", "DD-RSH-CAM band edges of the host in our DFT code (10 atoms): 74 s on 8 vCPUs (Intel Xeon).", "HSE06 single point of a reference in our DFT code, 2 runs (2 to 4 atoms): 9 to 16 s each on 8 vCPUs (AMD EPYC).", "r²SCAN+rVV10 single point, with a search for lower states, in our DFT code, 2 runs (50 atoms): 86 to 138 s each on 8 vCPUs (Intel Xeon).", "r²SCAN+rVV10 single point of a reference in our DFT code, 2 runs (2 to 4 atoms): 6 s each on 8 vCPUs (Intel Xeon)."]}